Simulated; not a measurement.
{"formula": "Pb2HfTiO6", "space_group": "I4mm", "property": "band gap", "method": {"name": "HSE06, without phonons or spin–orbit coupling, but for the values that name the coupling", "program": "dft", "known_error": "In our tests on 25 oxides of early transition metals to which it gave 2 to 4 eV, HSE06 missed the measured gap, mostly an edge of absorption, by 0.4 eV on average, and was usually too wide."}, "notes": ["The change that spin–orbit coupling makes to the gap is from HSE06 made self-consistent with it.", "Coordinates of k are in the reciprocal axes of the conventional cell."], "structure": {"cell": {"a": 5.671, "c": 8.318}, "sites": [["Pb", "4b", 0, 0.5, 0], ["Hf", "2a", 0, 0, 0.2241], ["Ti", "2a", 0, 0, 0.7225], ["O", "2a", 0, 0, 0.4571], ["O", "2a", 0, 0, 0.9414], ["O", "8c", 0.2438, 0.2438, 0.6885]], "relaxed_in": "r²SCAN", "starting_structure": "a calculated one from the Materials Project"}, "values": {"band_gap_eV": 3.43, "gap_type": "indirect", "valence_top_at": "zone-boundary point k = (0.5, 0.5, 0)", "conduction_bottom_at": "zone-boundary point k = (0, 0, 1)", "least_direct_gap_eV": 3.87, "least_direct_gap_at": "zone-boundary point k = (0, 0, 1)", "band_gap_with_spin_orbit_eV": 3.13, "least_direct_gap_with_spin_orbit_eV": 3.57}, "ground_state": {"method": "r²SCAN", "program": "dft", "energy_above_hull_meV_per_atom": 26, "band_gap_eV": 2.64, "band_gap_with_spin_orbit_eV": 2.57, "magnetic_order": "none"}, "run_times": {"this_property": ["HSE06 single point with band energies, 2 runs (10 atoms): 6 s (3×3×3 k-mesh, bands at 2 k-points) and 56 s (75 k-points, bands at 6 k-points) on 16 vCPUs (AMD EPYC).", "HSE06+SOC single point with band energies (10 atoms, 3×3×3 k-mesh, bands at 2 k-points): 59 s on 16 vCPUs (Intel Xeon).", "Together these used 32 vCPU-minutes."]}}